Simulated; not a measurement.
{"formula": "Ti3Pd4Sb4", "space_group": "I-42m", "property": "piezoelectric response", "method": {"name": "r²SCAN, from the Berry phases and stresses of strained cells, the Born charges and the vibrations at Γ, at 0 K", "program": "dft", "known_error": "In our tests of r²SCAN on three crystals like wurtzite, d₃₃ was 2 to 20% from the measured one, and a soft crystal's coefficients, or those whose electrons' and atoms' parts largely cancel, can be much further off."}, "notes": ["The coefficients are the independent ones of one domain, in Voigt's notation, with x along a and y in the plane of a and b. e is for a held strain, and d for a free crystal. Both change sign in the inverted crystal.", "The values leave out spin–orbit coupling."], "caution": "The crystal's structure or ground state is in some doubt; see the notes after the results.", "structure": {"cell": {"a": 6.179, "c": 12.173}, "sites": [["Ti", "2a", 0, 0, 0], ["Ti", "4d", 0, 0.5, 0.25], ["Pd", "8i", 0.2358, 0.2358, 0.1293], ["Sb", "4c", 0, 0.5, 0], ["Sb", "4e", 0, 0, 0.2635]], "relaxed_in": "r²SCAN", "starting_structure": "a calculated one from the Open Quantum Materials Database"}, "values": {"largest_longitudinal_e_C_per_m2": 0.18, "largest_longitudinal_d_pC_per_N": 1.8, "largest_shear_d_pC_per_N": 3.2, "size_of_hydrostatic_d_pC_per_N": 0.0, "largest_longitudinal_g_mV_m_per_N": 8.4, "largest_thickness_coupling_k2_percent": 0.1, "largest_shear_thickness_coupling_k2_percent": 0.2, "largest_clamped_film_e31f_C_per_m2": 0.18, "largest_harvesting_figure_GPa": 0.15, "e_C_per_m2": {"e14": -0.16, "e36": -0.16}, "d_pC_per_N": {"d14": -3.2, "d36": -3.0}, "elastic_constants_GPa": {"C11": 155, "C12": 101, "C13": 97.7, "C33": 153, "C44": 50.0, "C66": 54.8}}, "ground_state": {"method": "r²SCAN", "program": "dft", "energy_above_hull_meV_per_atom": 0, "magnetic_order": "none"}, "notes_on_the_results": {"notes": ["The longitudinal e is largest in size along (x, y, z) = (0.58, 0.58, 0.58), at −0.18 C/m². Of that, −0.02 comes from the electrons with the atoms held, and −0.16 from the atoms' shifts, to which the vibration at 199 cm⁻¹ (48% Sb and 46% Pd, by kinetic energy) gives −0.25.", "A plate's most nearly longitudinal thickness vibration has a coupling k² of up to 0.1%, with the plate's normal along (x, y, z) = (0.57, 0.57, 0.59). Along it, the static permittivity with the cell held is 24.0, and the stiffness against stretching is 186 GPa. A shear thickness vibration's k² is up to 0.2%, with the normal along (x, y, z) = (0.70, 0.00, 0.72). Its motion is along (x, y, z) = (0.00, 1.00, 0.00), with an e of 0.16 C/m² in size and a stiffness at zero field of 52.3 GPa. The static permittivity along that normal is 23.9.", "In a film that its substrate holds in the plane, the transverse coefficient e₃₁,f, which is the charge on its faces for a stretch in the plane, is up to 0.18 C/m² in size, with the film's normal along (x, y, z) = (0.56, 0.56, 0.62). With that normal, e₃₁,f is +0.18 C/m² for a stretch along (x, y, z) = (0.71, −0.71, 0.00), against +0.17 for one across that. Of the +0.18, +0.01 comes from the electrons with the atoms held, and +0.17 from the atoms' shifts, to which the vibration at 190 cm⁻¹ (46% Sb and 44% Pd, by kinetic energy) gives +0.18. The harvesting figure e₃₁,f²/ε is up to 0.15 GPa, with the normal along (x, y, z) = (0.55, 0.55, 0.62), where the film's relative permittivity is 24.0.", "In size, the largest longitudinal d is 1.8 pC/N, along (x, y, z) = (0.58, 0.58, 0.58). The largest voltage coefficient g of a plate with electrodes on its faces, which is d over the free crystal's permittivity, both along its normal, is 8.4 mV m/N, along (x, y, z) = (0.58, 0.58, 0.58). The largest shear coefficient of any cut is 3.2 pC/N in size, with the field along a, and the shear in the plane normal to the field. The crystal isn't polar, so an equal pressure on all sides gives no polarisation.", "The remaining notes are on the crystal's structure and ground state.", "Without spin–orbit coupling, a narrow gap in r²SCAN of a compound of Sb, Te, Hg or Tl can be too wide as well as too narrow."]}, "run_times": {"this_property": ["r²SCAN DFPT Γ-point phonons, permittivity and Born charges with their ground state (11 atoms, 5×5×5 k-mesh, further k-points of its own for the field's response): 6 s on one H100 GPU.", "r²SCAN single point with Berry-phase polarisation, 5 runs (11 atoms, 8×8×8 k-mesh): 59 s to 2.5 min each on 16 vCPUs (AMD EPYC), summing to 8.4 min.", "Together these used 2.2 vCPU-hours and 6 s of an H100."]}}